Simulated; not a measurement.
{"formula": "Cu2HgGeS4", "space_group": "Pmn2_1", "property": "refractive index and optical absorption", "method": {"name": "r²SCAN by independent particles, moved to HSE06's gap, without excitons, local fields, phonons or spin–orbit coupling", "program": "dft", "known_error": "In our tests on 54 crystals with direct gaps over 1.2 eV, it missed the refractive index measured below the gap by 3% on average, while Abbe numbers were about a quarter too high, and absorption near the edge was often only half the measured."}, "notes": ["The onsets share the error of HSE06's gap. In our tests on 80 compounds of Cu or Ag, HSE06 missed the measured gap by 0.35 eV on average, and was usually too narrow.", "The remaining notes are on the crystal's structure and ground state.", "The ground state's two gaps alone don't show whether spin–orbit coupling has inverted the bands.", "r²SCAN puts Cu's and Ag's filled d levels too high, so such a compound's gap is typically 0.6 to 1.1 eV too narrow, and can close."], "caution": "Some of these results are doubtful; see the notes after them.", "structure": {"cell": {"a": 7.705, "b": 6.544, "c": 6.315}, "sites": [["Cu", "4b", 0.2494, 0.17, 0], ["Hg", "2a", 0, 0.3448, 0.4949], ["Ge", "2a", 0, 0.6776, 0.0033], ["S", "2a", 0, 0.3433, 0.0911], ["S", "2a", 0, 0.7089, 0.6479], ["S", "4b", 0.2297, 0.8447, 0.1381]], "relaxed_in": "r²SCAN", "starting_structure": "a calculated one from the Materials Project"}, "values": {"refractive_index_at_long_wavelengths": 2.85, "electronic_permittivity": 8.15, "refractive_index_at_589_nm": 3.03, "refractive_index_at_589_nm_by_polarisation": {"along a": 2.95, "along b": 3.06, "along c": 3.08}, "birefringence_at_long_wavelengths": 0.109, "birefringence_at_589_nm": 0.129, "abbe_number": null, "onset_of_direct_absorption_at_1_per_μm_eV": 1.23, "onset_above_band_gap_eV": 0.04, "onset_of_direct_absorption_at_10_per_μm_eV": 2.43, "direct_absorption_at_589_nm_per_μm": 6.7, "efficiency_of_an_ideal_solar_cell_0.5_μm_thick_by_direct_absorption_percent": 31.7}, "ground_state": {"method": "r²SCAN", "program": "dft", "energy_above_hull_meV_per_atom": 1, "magnetic_order": "none"}, "notes_on_the_results": {"notes": ["Every transition is moved up by 0.83 eV, which makes the least direct gap 1.19 eV, as in HSE06. That is also its band gap.", "The transition across r²SCAN's least direct gap, at Γ, is weak: its Kane energy 2|p|²/m is 0.95 eV, as a mean over polarisations (2.9 along a, 0.00 along b and 0.00 along c). The first transition at that point whose mean Kane energy is 1 eV or more lies 0.09 eV higher.", "Some polarisation reaches 1 per μm at 1.20 eV, and at 1.31 eV all of them do, a spread of 0.11 eV. By axis, it is first reached at 1.20 eV along a, 1.24 eV along b and 1.31 eV along c.", "Up to 8 eV, the mean ε₂, smoothed, has peaks of 6.9 at 3.6 eV and 9.2 at 5.6 eV.", "Light of 589 nm lies above the direct gap, so the index there is the real part of a complex one, which we haven't tested and which can change fast with the wavelength. The mean index rises by 0.1375 from 656 to 486 nm, for an Abbe number of 14.8, which doesn't count, since the crystal absorbs at or near those wavelengths.", "Sunlight (AM1.5G) offers 40.6 mA/cm² above the band gap of 1.19 eV, of which a film 500 nm thick on a mirror, with no reflection at its front, absorbs 38.6. With only the radiative loss of a perfect absorber with that gap, a film's efficiency would be 31.7%. That is as uncertain as the absorption near the edge.", "The shift exceeds the gap that it corrects, so the strength of the absorption near the edge is uncertain. If p, d or f levels of Hg form a band edge, spin–orbit coupling mixes them, which can brighten a weak or forbidden transition, though not one that parity forbids, and can shrink the spread between polarisations."]}, "run_times": {"this_property": ["HSE06 single point with band energies (16 atoms, 54 k-points, bands at 1 k-point): 1.9 min on 16 vCPUs (AMD EPYC).", "r²SCAN single point with independent-particle optics, 2 runs (16 atoms, 96 k-points): 26 s (1 k-point for the optics, 20 empty bands) and 9.2 min (62 empty bands) on 4 vCPUs (AMD EPYC).", "Together these used 69 vCPU-minutes."]}}